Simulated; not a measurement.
{"formula": "Sr5P9", "space_group": "Fdd2", "property": "band gap", "method": {"name": "HSE06, without phonons or spin–orbit coupling", "program": "dft", "known_error": "In our tests HSE06 closed several narrow gaps, of up to 0.3 eV, and an optical one of 0.75 eV. A zero can also be false where the real crystal has a lower symmetry."}, "structure": {"cell": {"a": 15.141, "b": 18.217, "c": 9.983}, "sites": [["Sr", "8a", 0, 0, 0], ["Sr", "16b", 0.0151, 0.1093, 0.3614], ["Sr", "16b", 0.0188, 0.1858, 0.7728], ["P", "8a", 0, 0, 0.5965], ["P", "16b", 0.0364, 0.3263, 0.5944], ["P", "16b", 0.1069, 0.2394, 0.4895], ["P", "16b", 0.1062, 0.1753, 0.056], ["P", "16b", 0.1119, 0.0332, 0.7217]], "relaxed_in": "r²SCAN", "starting_structure": "a guess, made by putting other elements into another crystal's structure, and relaxing or resizing it with learned potentials"}, "values": {"band_gap_eV": 0.0}, "ground_state": {"method": "r²SCAN", "program": "dft", "energy_above_hull_meV_per_atom": 29, "band_gap_eV": 0.0, "magnetic_order": "none"}, "notes_on_the_results": {"notes": ["The remaining notes are on the crystal's structure and ground state.", "The ground state's Fermi level lies about 0.5 eV below a gap of about 0.4 eV, with 2 holes between them for every 28 atoms."]}, "run_times": {"this_property": ["HSE06 single point with band energies (28 atoms, 3×3×3 k-mesh, bands at 8 k-points): 5.4 min on 32 vCPUs (AMD EPYC)."]}}